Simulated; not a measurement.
{"material": "WTe₂ on MoSe₂", "family": "stacked monolayers of transition-metal dichalcogenides", "design": {"first": "MoSe2", "second": "WTe2"}, "what": "The band offsets of one monolayer on another. The barrier for an electron is the second sheet's conduction edge less the first's, and for a hole the first's valence edge less the second's. Where a sheet's two faces are of different elements, the one named last faces the other sheet. A polar sheet's free structure may be given either way up. No sheet's stability was tested. Structures are Cartesian, in Å.", "method": "Each free sheet is relaxed in r²SCAN+rVV10 within its structure type, after a rough relaxation in PBEsol. Its band edges against the vacuum are HSE06's, with r²SCAN's shift by spin–orbit coupling. A slightly strained common cell, relaxed in r²SCAN+rVV10, adds the dipole that joining makes. It stands for a twisted or incommensurate stack, on which the spacing and binding depend. The sheets' mixing of states and screening of each other are left out, as are excitons, and an alloy is one ordered cell. All is in VASP, without spin polarisation.", "check_against_measurements": {"summary": "Five measured barriers for electrons, all between dichalcogenides of Mo, W or Pt, were missed by 0.07 eV on average, and the difference between two that share a sheet by 0.13 eV, against 0.29 for predicting no change. Three are differences of excitons' energies that neglect their binding, so are probably too small (Baranowski 2017, Catanzaro 2023, Zhao 2024), one is converted from a valence offset (Li 2021, with Goryca 2019's gaps), and the only one from tunnelling spectra was missed by 0.26 eV (Zhang 2025). No polar sheet, no sheet of Zr, Hf or Pd, and no gap or binding energy was checked.", "properties": {"barrier for electrons": {"bar": "missed, with only five measured junctions and four independent changes, where it asks for six of each (their error in a change was 0.13 eV, against 0.29 for predicting none)", "least_change_taken_as_resolved": "0.3 eV"}}, "failed": {"barrier for holes": "an error in a change of 1.12 eV, against a bar of 0.35 and 1.07 for predicting no change, mostly through three doubtful measurements among nine"}}, "warnings": ["This is the prismatic form of WTe₂. The monolayer that is grown has the distorted 1T′ structure instead, with a far smaller gap (Tang et al., arXiv:1703.03151)."], "caution": "Some of these results are doubtful; see the notes after them.", "first": {"name": "MoSe2", "formula": "MoSe2", "structure_type": "trigonal prisms, like MoS₂", "edges_against_the_facing_vacuum_eV": {"r2SCAN": {"valence": -5.551, "conduction": -3.987}, "HSE06": {"valence": -5.744, "conduction": -3.84}, "HSE06_with_spin_orbit_shift": {"valence": -5.643, "conduction": -3.849}}, "edges_in_this_cell's_zone": ["K", "K"], "gap_eV": 1.795, "least_direct_gap_eV": 1.795, "vacuum_rise_from_far_to_facing_side_eV": 0.0, "before_relaxing": {"symbols": ["Se", "Mo", "Se"], "cell": [[3.3536, 0.0, 0.0], [-1.6768, 2.904303, 0.0], [0.0, 0.0, 17.349461]], "positions": [[-0.0, 1.936202, 7.0], [0.0, 0.0, 8.674731], [-0.0, 1.936202, 10.349461]]}, "relaxed": {"symbols": ["Se", "Mo", "Se"], "cell": [[3.307754, 0.0, 0.0], [-1.653877, 2.864599, 0.0], [0.0, 0.0, 17.318361]], "positions": [[-0.0, 1.909733, 7.0], [-0.0, 0.0, 8.65918], [-0.0, 1.909733, 10.318361]]}}, "second": {"name": "WTe2", "formula": "WTe2", "structure_type": "trigonal prisms, like MoS₂", "edges_against_the_facing_vacuum_eV": {"r2SCAN": {"valence": -4.834, "conduction": -3.668}, "HSE06": {"valence": -4.999, "conduction": -3.532}, "HSE06_with_spin_orbit_shift": {"valence": -4.718, "conduction": -3.578}}, "edges_in_this_cell's_zone": ["K", "K"], "gap_eV": 1.139, "least_direct_gap_eV": 1.139, "vacuum_rise_from_far_to_facing_side_eV": -0.0, "before_relaxing": {"symbols": ["Te", "W", "Te"], "cell": [[3.6025, 0.0, 0.0], [-1.80125, 3.119857, 0.0], [0.0, 0.0, 17.598054]], "positions": [[-0.0, 2.079904, 7.0], [0.0, 0.0, 8.799027], [-0.0, 2.079904, 10.598054]]}, "relaxed": {"symbols": ["Te", "W", "Te"], "cell": [[3.541878, 0.0, 0.0], [-1.770939, 3.067357, 0.0], [0.0, 0.0, 17.598324]], "positions": [[-0.0, 2.044904, 7.0], [-0.0, 0.0, 8.799162], [-0.0, 2.044904, 10.598324]]}}, "alignment": "type II, with electrons in MoSe₂ and holes in WTe₂, 0.97 eV apart", "barriers_from_first_into_second_eV": {"electron": 0.171, "hole": -0.826}, "stack": {"principal_strains": [[0.0145, 0.0145], [-0.0139, -0.0139]], "spacing_A": 3.691, "rigid_binding_meV_per_A2": 17.48, "rise_of_second_sheet_by_the_dipole_eV": -0.099, "before_relaxing": {"symbols": ["Se", "Mo", "Se", "Se", "Mo", "Se", "Se", "Mo", "Se", "Se", "Mo", "Se", "Se", "Mo", "Se", "Se", "Mo", "Se", "Se", "Mo", "Se", "Se", "Mo", "Se", "Se", "Mo", "Se", "Se", "Mo", "Se", "Se", "Mo", "Se", "Se", "Mo", "Se", "Se", "Mo", "Se", "Te", "W", "Te", "Te", "W", "Te", "Te", "W", "Te", "Te", "W", "Te", "Te", "W", "Te", "Te", "W", "Te", "Te", "W", "Te", "Te", "W", "Te", "Te", "W", "Te", "Te", "W", "Te", "Te", "W", "Te", "Te", "W", "Te"], "cell": [[12.099068, 0.0, 0.0], [6.049533, 10.478101, 0.0], [0.0, 0.0, 24.345685]], "positions": [[10.703021, 8.328747, 7.0], [9.306974, 9.672093, 8.65918], [10.703021, 8.328747, 10.318361], [13.960462, 7.522739, 7.0], [12.564416, 8.866085, 8.65918], [13.960462, 7.522739, 10.318361], [5.118836, 6.716731, 7.0], [15.821857, 8.060078, 8.65918], [5.118836, 6.716731, 10.318361], [8.376277, 5.910723, 7.0], [6.980231, 7.25407, 8.65918], [8.376277, 5.910723, 10.318361], [11.633719, 5.104716, 7.0], [10.237672, 6.448062, 8.65918], [11.633719, 5.104716, 10.318361], [2.792092, 4.298708, 7.0], [13.495114, 5.642054, 8.65918], [2.792092, 4.298708, 10.318361], [6.049534, 3.4927, 7.0], [4.653487, 4.836047, 8.65918], [6.049534, 3.4927, 10.318361], [9.306975, 2.686692, 7.0], [7.910929, 4.030039, 8.65918], [9.306975, 2.686692, 10.318361], [12.564417, 1.880685, 7.0], [11.16837, 3.224031, 8.65918], [12.564417, 1.880685, 10.318361], [3.72279, 1.074677, 7.0], [2.326744, 2.418023, 8.65918], [3.72279, 1.074677, 10.318361], [6.980232, 0.268669, 7.0], [5.584185, 1.612016, 8.65918], [6.980232, 0.268669, 10.318361], [16.287206, 9.940762, 7.0], [8.841626, 0.806008, 8.65918], [16.287206, 9.940762, 10.318361], [7.44558, 9.134754, 7.0], [0.0, 0.0, 8.65918], [7.44558, 9.134754, 10.318361], [4.343022, 7.155401, 17.345685], [15.433834, 8.901751, 15.546523], [4.343022, 7.155401, 13.747361], [10.392556, 7.155401, 17.345685], [9.3843, 8.901751, 15.546523], [10.392556, 7.155401, 13.747361], [13.417323, 5.409051, 17.345685], [12.409067, 7.155401, 15.546523], [13.417323, 5.409051, 13.747361], [7.367789, 5.409051, 17.345685], [6.359533, 7.155401, 15.546523], [7.367789, 5.409051, 13.747361], [10.392556, 3.662701, 17.345685], [9.3843, 5.40905, 15.546523], [10.392556, 3.662701, 13.747361], [1.318255, 1.916351, 17.345685], [12.409068, 3.6627, 15.546523], [1.318255, 1.916351, 13.747361], [4.343022, 3.662701, 17.345685], [3.334766, 5.40905, 15.546523], [4.343022, 3.662701, 13.747361], [7.367789, 1.916351, 17.345685], [6.359534, 3.6627, 15.546523], [7.367789, 1.916351, 13.747361], [10.392556, 0.170001, 17.345685], [9.384301, 1.91635, 15.546523], [10.392556, 0.170001, 13.747361], [4.343022, 0.170001, 17.345685], [3.334767, 1.91635, 15.546523], [4.343022, 0.170001, 13.747361], [13.417322, 8.901751, 17.345685], [6.359534, 0.17, 15.546523], [13.417322, 8.901751, 13.747361], [7.367788, 8.901751, 17.345685], [0.31, 0.17, 15.546523], [7.367788, 8.901751, 13.747361]]}, "relaxed": {"symbols": ["Se", "Mo", "Se", "Se", "Mo", "Se", "Se", "Mo", "Se", "Se", "Mo", "Se", "Se", "Mo", "Se", "Se", "Mo", "Se", "Se", "Mo", "Se", "Se", "Mo", "Se", "Se", "Mo", "Se", "Se", "Mo", "Se", "Se", "Mo", "Se", "Se", "Mo", "Se", "Se", "Mo", "Se", "Te", "W", "Te", "Te", "W", "Te", "Te", "W", "Te", "Te", "W", "Te", "Te", "W", "Te", "Te", "W", "Te", "Te", "W", "Te", "Te", "W", "Te", "Te", "W", "Te", "Te", "W", "Te", "Te", "W", "Te", "Te", "W", "Te"], "cell": [[12.099068, 0.0, 0.0], [6.049533, 10.478101, 0.0], [0.0, 0.0, 24.616549]], "positions": [[10.702429, 8.32976, 7.000961], [9.307533, 9.673689, 8.642401], [10.704163, 8.332497, 10.287555], [13.961674, 7.522907, 7.001152], [12.565188, 8.866284, 8.644229], [13.961899, 7.519861, 10.289796], [5.118947, 6.716655, 7.000393], [15.822329, 8.058332, 8.642655], [5.12253, 6.714428, 10.284597], [8.376058, 5.910535, 7.000799], [6.981489, 7.253605, 8.641963], [8.380774, 5.91226, 10.287168], [11.633323, 5.103676, 7.001256], [10.238586, 6.448951, 8.643619], [11.633233, 5.104836, 10.290998], [2.792516, 4.298371, 7.001109], [13.495053, 5.641491, 8.643985], [2.791007, 4.299, 10.290812], [6.049671, 3.492582, 7.001418], [4.654165, 4.835039, 8.644243], [6.051046, 3.493161, 10.292663], [9.306997, 2.686659, 7.000908], [7.911243, 4.029819, 8.644893], [9.30601, 2.684784, 10.290086], [12.564318, 1.880592, 7.000552], [11.16697, 3.224159, 8.643618], [12.559687, 1.88128, 10.284157], [3.722893, 1.074521, 7.000597], [2.325808, 2.418731, 8.643309], [3.72003, 1.078668, 10.287092], [6.980293, 0.269074, 7.001161], [5.584227, 1.612627, 8.645168], [6.979242, 0.26761, 10.291183], [16.287184, 9.940656, 7.000423], [8.840767, 0.805421, 8.644079], [16.285703, 9.935579, 10.282745], [7.445665, 9.13474, 7.0], [-0.00091, -5e-05, 8.641282], [7.446412, 9.136662, 10.278421], [4.3429, 7.155761, 17.615952], [15.432614, 8.902636, 15.797473], [4.338961, 7.157579, 13.980223], [10.392611, 7.155587, 17.615717], [9.385232, 8.900467, 15.797864], [10.391089, 7.151437, 13.977129], [13.417305, 5.409042, 17.615501], [12.408894, 7.155683, 15.796327], [13.417858, 5.409663, 13.974496], [7.367786, 5.409054, 17.615772], [6.357979, 7.154693, 15.798982], [7.363818, 5.406556, 13.978159], [10.392814, 3.662563, 17.615833], [9.383751, 5.408417, 15.797564], [10.393411, 3.663611, 13.976006], [1.318299, 1.916664, 17.615979], [12.40941, 3.663273, 15.796347], [1.323507, 1.916265, 13.980666], [4.342966, 3.662542, 17.615831], [3.33389, 5.408725, 15.797168], [4.343772, 3.662136, 13.975532], [7.367857, 1.916611, 17.61564], [6.358719, 3.66187, 15.797349], [7.367766, 1.917461, 13.97483], [10.392679, 0.169933, 17.616038], [9.383638, 1.91835, 15.798061], [10.393213, 0.174874, 13.98214], [4.343006, 0.169781, 17.615834], [3.336173, 1.916408, 15.798186], [4.345847, 0.167024, 13.978409], [13.417399, 8.901385, 17.615817], [6.360215, 0.170448, 15.797994], [13.416143, 8.904384, 13.975889], [7.367851, 8.901492, 17.616549], [0.310401, 0.171052, 15.799614], [7.366966, 8.899867, 13.98609]]}}, "notes_on_the_results": {"warnings": ["One barrier is too near zero for this method to settle the type of alignment."]}, "run_times": ["r²SCAN+rVV10 relaxation of a free sheet in VASP, on 10×10 k-points (3 atoms): 293 s on 16 vCPUs (Intel Xeon).", "r²SCAN and HSE06 bands of a free sheet in VASP, on 18×18 k-points, 2 runs (3 atoms): 258 to 364 s each on 16 vCPUs (AMD EPYC, Intel Xeon).", "r²SCAN bands of a free sheet with spin–orbit coupling in VASP, on 36×36 k-points, 2 runs (3 atoms): 449 to 452 s each on 16 vCPUs (AMD EPYC, Intel Xeon).", "r²SCAN+rVV10 relaxation of a free sheet in VASP, on 9×9 k-points (3 atoms): 290 s on 16 vCPUs (Intel Xeon).", "r²SCAN+rVV10 search for the stack's spacing in VASP, on 2×2 k-points (75 atoms): 3,021 s on 60 vCPUs (Intel Xeon).", "r²SCAN+rVV10 relaxation of the stack in VASP, on 2×2 k-points (75 atoms): 2,437 s on 60 vCPUs (Intel Xeon).", "r²SCAN+rVV10 energy and dipole of the stack in VASP, on 2×2 k-points (75 atoms): 1,276 s on 60 vCPUs (Intel Xeon).", "r²SCAN+rVV10 energy and dipole of the stack's lower sheet in VASP, on 2×2 k-points (39 atoms): 451 s on 60 vCPUs (AMD EPYC).", "r²SCAN+rVV10 energy and dipole of the stack's upper sheet in VASP, on 2×2 k-points (36 atoms): 574 s on 60 vCPUs (AMD EPYC)."]}